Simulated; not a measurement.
{"formula": "NaTl3F6", "space_group": "Fm-3m", "property": "spin–orbit splittings at the band edges", "method": {"name": "r²SCAN with spin–orbit coupling", "program": "dft", "known_error": "In our tests on 11 semiconductors with no atom heavier than tellurium, r²SCAN's split-off energies were typically 5% under the measured ones (in Carrier and Wei, arXiv:cond-mat/0403409), while its gaps are usually too narrow, and its spin splittings have had only one test against measurement (Sakano et al., arXiv:1205.3005)."}, "notes": ["The bands, and so the gap, were made self-consistent with spin–orbit coupling, with no atom moved.", "The crystal has an inversion, which with time reversal keeps every level twofold, so no band's spins are split.", "The remaining notes are on the crystal's structure and ground state.", "The gap of a halide in r²SCAN is typically 25 to 35% too narrow, by our tests."], "structure": {"cell": {"a": 8.773}, "sites": [["Na", "4a", 0, 0, 0], ["Tl", "4b", 0.5, 0.5, 0.5], ["Tl", "8c", 0.25, 0.25, 0.25], ["F", "24e", 0.2537, 0, 0]], "relaxed_in": "r²SCAN", "starting_structure": "a calculated one from the Materials Project"}, "values": {"r²SCAN_gap_without_the_coupling_eV": 4.05, "r²SCAN_gap_with_the_coupling_eV": 3.98, "valence_top_at": "X", "conduction_bottom_at": "X", "valence_spin_splitting_meV": 0, "valence_spin_splitting_coefficient_α_eV_Å": 0, "conduction_spin_splitting_meV": 0, "conduction_spin_splitting_coefficient_α_eV_Å": 0}, "ground_state": {"method": "r²SCAN", "program": "dft", "energy_above_hull_meV_per_atom": 0, "magnetic_order": "none"}, "notes_on_the_results": {"notes": ["Without the coupling, neither edge is a threefold level that lies clear of the other bands, so no split-off energy is given."]}, "run_times": {"this_property": ["r²SCAN+SOC single point with band energies (10 atoms, 4×4×4 k-mesh, with a search for the band edges over many further k-points): 5 s on 16 vCPUs (AMD EPYC)."]}}